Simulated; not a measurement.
{"property": "hyperfine couplings of a paramagnetic defect, as ESR and ENDOR would see them", "host": "α-Al₂O₃", "formula": "Al2O3", "defect": "a vacancy of O next to an interstitial H", "symbol": "v_O–H_i", "charge": 0, "spin_S": "1/2", "method": "Every coupling is calculated by DFT, and not measured, in the plane-wave PAW program VASP 6.6.1 (a patched build), with the tensors as in Szász, Hornos, Marsman and Gali (Phys. Rev. B 88, 075202). Each is under its method's name: the screened hybrid HSE06; DD-PBE0, an unscreened hybrid with a share of 1/ε∞ = 0.322 of exact exchange (with ε∞ from r²SCAN in our DFT code); the meta-GGA r²SCAN; or the GGA PBEsol. With less exact exchange a trapped carrier tends to spread further. The cell has 190 sites, on r²SCAN's lattice from our DFT code, with the Γ point alone, a cutoff of 400 eV and the PAW files Al_GW, H and O. The starting structure and the spin came from an earlier search over sites, shapes and spins, in r²SCAN and HSE06 in our DFT code. HSE06 relaxed it at that spin, aiming at forces under 0.05 eV/Å. Each method was then made self-consistent at that one structure and spin, from HSE06's orbitals. The contact term includes VASP's perturbative term for the core's polarisation at O, which VASP finds with a GGA's potential in every method. It leaves out the frozen core's polarisation at Al. The calculation is scalar-relativistic, with no spin–orbit coupling, and so has no g shift and no orbital term. It has no vibrations either. Nuclear spins, moments and abundances are from EasySpin's table, after Stone (IAEA INDC(NDS)-0658 and 0650).", "lab_check": "For nuclei other than transition-metal guests' own, the method passed its check against 73 measured couplings of 45 centres: HSE06's median error in a coupling's size was 7%, with 65 within 30%. DD-PBE0's was 7%, r²SCAN's 10% and PBEsol's 19%. HSE06's median error in 16 measured quadrupole couplings' sizes was 8%, and 58 of 71 centres had the point group of their source's model. Signs weren't checked, and many of the measured values were read from abstracts or from others' tables. Another 8 measured centres have no finished calculation.", "known_error": "In tests in HSE06 on a few centres, the largest coupling of the atom with the most spin changed by up to 7% in a cell twice as large (5 centres, in SiC, AlN, Si₃N₄ and HfO₂), by up to 3% with a higher cutoff and finer grids (9 centres), and by under 1% when relaxed further (10). In the first two of those tests, weaker couplings changed by up to 11% and 6%. All of those were at the Γ point. For five more centres in smaller cells of InGaZnO₄, In₂O₃ and ZnO, three of them at a mean-value point, the higher cutoff and finer grids changed none by over 4%. In narrower gaps the spin reaches further, and the errors are larger: for Se⁺ in Si, in PBEsol, 512 sites on a mesh changed the nearest Si's coupling by about 20%, and a weaker one by over a factor of two. Each PAW file was tested on a few small radicals or free ions, against all-electron X2C in PySCF in the same functional, with the coupling's operator by our own code. Each isotope below has VASP's error in a for the worst test with s-like spin, and for the worst with pure p or d spin, whose a comes from polarisation alone, where there was such a test. Those errors are percentages of the all-electron HSE06 value, and a positive one lies on the side away from zero. With p or d spin, much of r²SCAN's and PBEsol's difference from HSE06 in a is this error in the core's treatment, so b and the atoms' spins compare the functionals more fairly. The field gradients weren't tested in that way. Quadrupole couplings of B, Zn, Ga, Ge and In may be somewhat off. Searching 61 defects again, with three times the random moves, found a lower state at 7 of their 183 stable charges (4%).", "definitions": "Couplings are for H = S·A·I, with the state's whole spin S, and include the sign of the isotope's magnetic moment. The isotropic part a is the contact term. The axial part b is half of the dipolar principal value of largest size, so an axial tensor has a + 2b along its axis and a − b across it. At g = 2, 28.0 MHz splits a line by 1 mT. Vzz is the electric field gradient's principal value of largest size, and η is |Vxx − Vyy|/|Vzz|. In the methods other than HSE06, b and Vzz are from the principal values whose axes lie nearest to HSE06's. An atom's spin is the net spin, in electrons, of all the space that is nearer to it than to any other atom, so a vacancy's is shared among its neighbours. The parts by angular momentum are those within its PAW sphere, which misses much of a diffuse orbital and can take in some of a neighbour's. Places are in Å from the defect's middle. They and the axes are in the Cartesian frame of the primitive cell below. A small v is a vacancy.", "notes": ["In the search this charge was never the lowest, at any Fermi level in the gap, so it would be seen only out of equilibrium, as after light or irradiation.", "The quadrupole coupling of Al may be somewhat too small, through its PAW file."], "structure_in_HSE06": {"in_words": "One H lies between the sites, with 2 Al at 1.65 to 1.81 Å. A 4-fold site of O is empty, 0.41 Å from the H.", "atoms_as_element_x_y_z_spin": ["H -0.01 -0.13 0.16 0.23", "Al -0.94 -1.34 0.79 0.04", "Al 1.45 0.05 1.21 0.01", "Al -0.89 1.55 -1.08 0.27", "Al 1.43 0.22 -1.55 0.15", "O 0.56 -1.31 2.12 0.03", "O 2.15 -1.12 -0.14 0.00", "O 2.16 1.37 -0.17 0.03", "O -1.65 -0.01 2.04 0.01", "O 0.71 1.57 1.97 0.00"]}, "spin_on_all_atoms_by_element": {"HSE06": {"Al": 0.5, "H": 0.23, "O": 0.27}, "DD-PBE0": {"Al": 0.5, "H": 0.23, "O": 0.27}, "r²SCAN": {"Al": 0.5, "H": 0.23, "O": 0.27}, "PBEsol": {"Al": 0.49, "H": 0.22, "O": 0.29}}, "isotopes": {"¹H": {"I": "1/2", "γ/2π_MHz/T": 42.577, "natural_abundance_percent": 99.9885, "tests_on_radicals": {"with s-like spin": {"all_electron_a_in_HSE06_MHz": 1440, "VASP's_error_percent": {"HSE06": 0, "r²SCAN": 1, "PBEsol": 0}}}}, "²⁷Al": {"I": "5/2", "γ/2π_MHz/T": 11.103, "Q_barn": 0.1466, "natural_abundance_percent": 100.0, "tests_on_radicals": {"with s-like spin": {"all_electron_a_in_HSE06_MHz": 640, "VASP's_error_percent": {"HSE06": -1, "r²SCAN": -5, "PBEsol": 0}}, "with pure p spin": {"all_electron_a_in_HSE06_MHz": -118, "VASP's_error_percent": {"HSE06": 4, "r²SCAN": 11, "PBEsol": -4}}, "VASP's_error_in_b_in_HSE06_percent": 0}}, "¹⁷O": {"I": "5/2", "γ/2π_MHz/T": -5.774, "Q_barn": -0.0256, "natural_abundance_percent": 0.038, "tests_on_radicals": {"with s-like spin": {"all_electron_a_in_HSE06_MHz": -275, "VASP's_error_percent": {"HSE06": 3, "r²SCAN": 15, "PBEsol": 6}}, "with pure p spin": {"all_electron_a_in_HSE06_MHz": -58.8, "VASP's_error_percent": {"HSE06": 5, "r²SCAN": 69, "PBEsol": 19}}, "VASP's_error_in_b_in_HSE06_percent": 2}}}, "about_the_shells": "No symmetry was imposed on the runs. The approximate point group has those of the crystal's operations that keep the nearby atoms within 0.07 Å (0.2 Å in a flexible network, if its bonds match), and the main spins and their couplings within 15%, in HSE06 or on a mesh if one was run. Spins and tensors are averaged over it, since the supercell and its k-point often have less symmetry than the defect. Where they split like nuclei by more than that, the group found is too low. A shell is the nuclei of one element that lie about as far from the defect's middle and whose principal values match within about 5% of the largest, by symmetry or by chance. Its values are their mean, and its place, neighbours and axis are those of one of them. Only the defect's own atoms, those with the most spin and the most strongly coupled are given, and none that lies nearly as close to the defect's image in the next cell. The values are for one frozen structure, whose spin can be gathered on fewer atoms than ESR finds. A real centre that hops or tunnels between like distortions shows their average, and one on another of the host's sites may differ.", "approximate_point_group": "C1", "shells": [{"nucleus": "¹H", "count": 1, "role": "the defect's own", "place_Å": "-0.01 -0.13 0.16", "from_the_nearest_atom_with_the_most_spin_Å": 2.26, "neighbours": "2 Al at 1.65 to 1.81 Å", "spin_on_each_atom": {"HSE06": 0.228, "DD-PBE0": 0.23, "r²SCAN": 0.226, "PBEsol": 0.222}, "spin_in_its_sphere_in_HSE06": {"s": 0.013, "p": 0.011}, "isotropic_a_MHz": {"HSE06": 49.9, "DD-PBE0": 48.2, "r²SCAN": 55.2, "PBEsol": 63.4}, "axial_b_MHz": {"HSE06": 20.6, "DD-PBE0": 20.9, "r²SCAN": 21.2, "PBEsol": 18.5}, "principal_values_in_HSE06_MHz": [91.1, 30.5, 28.2], "axis_of_b_in_HSE06": "-0.05 -0.67 0.74"}, {"nucleus": "²⁷Al", "count": 1, "role": "the one with the most spin in HSE06", "place_Å": "-0.89 1.55 -1.08", "neighbours": "5 O at 1.87 to 2.02 Å", "spin_on_each_atom": {"HSE06": 0.272, "DD-PBE0": 0.274, "r²SCAN": 0.275, "PBEsol": 0.255}, "spin_in_its_sphere_in_HSE06": {"s": 0.086, "p": 0.071, "d": 0.014}, "isotropic_a_MHz": {"HSE06": 821, "DD-PBE0": 822, "r²SCAN": 817, "PBEsol": 811}, "axial_b_MHz": {"HSE06": 30.1, "DD-PBE0": 30.7, "r²SCAN": 30.4, "PBEsol": 26.8}, "principal_values_in_HSE06_MHz": [881, 791, 791], "axis_of_b_in_HSE06": "-0.64 0.68 -0.35", "quadrupole_coupling_eQVzz/h_MHz": {"HSE06": -5.35, "DD-PBE0": -5.62, "r²SCAN": -5.65, "PBEsol": -4.12}, "η_in_HSE06": 0.85}, {"nucleus": "²⁷Al", "count": 1, "place_Å": "1.43 0.22 -1.55", "from_the_nearest_atom_with_the_most_spin_Å": 2.72, "neighbours": "5 O at 1.85 to 2.07 Å", "spin_on_each_atom": {"HSE06": 0.149, "DD-PBE0": 0.15, "r²SCAN": 0.15, "PBEsol": 0.143}, "spin_in_its_sphere_in_HSE06": {"s": 0.034, "p": 0.037, "d": 0.014}, "isotropic_a_MHz": {"HSE06": 323, "DD-PBE0": 318, "r²SCAN": 321, "PBEsol": 343}, "axial_b_MHz": {"HSE06": 17.1, "DD-PBE0": 17.3, "r²SCAN": 17.2, "PBEsol": 15.7}, "principal_values_in_HSE06_MHz": [357, 306, 305], "axis_of_b_in_HSE06": "0.84 -0.10 -0.53", "quadrupole_coupling_eQVzz/h_MHz": {"HSE06": 4.52, "DD-PBE0": 4.58, "r²SCAN": 4.43, "PBEsol": 4.23}, "η_in_HSE06": 0.4}, {"nucleus": "²⁷Al", "count": 1, "place_Å": "-0.94 -1.34 0.79", "from_the_nearest_atom_with_the_most_spin_Å": 3.43, "neighbours": "1 H at 1.65 Å and 5 O at 1.85 to 2.00 Å", "spin_on_each_atom": {"HSE06": 0.044, "DD-PBE0": 0.044, "r²SCAN": 0.044, "PBEsol": 0.045}, "spin_in_its_sphere_in_HSE06": {"s": 0.026, "p": 0.025, "d": 0.008}, "isotropic_a_MHz": {"HSE06": 243, "DD-PBE0": 241, "r²SCAN": 245, "PBEsol": 251}, "axial_b_MHz": {"HSE06": 11.3, "DD-PBE0": 11.5, "r²SCAN": 11.5, "PBEsol": 10.9}, "principal_values_in_HSE06_MHz": [265, 231, 231], "axis_of_b_in_HSE06": "0.64 0.69 -0.32", "quadrupole_coupling_eQVzz/h_MHz": {"HSE06": -6.05, "DD-PBE0": -6.14, "r²SCAN": -6.02, "PBEsol": -5.75}, "η_in_HSE06": 0.5}, {"nucleus": "¹⁷O", "count": 1, "place_Å": "0.57 1.56 -2.48", "from_the_nearest_atom_with_the_most_spin_Å": 2.02, "neighbours": "4 Al at 1.80 to 2.02 Å", "spin_on_each_atom": {"HSE06": 0.082, "DD-PBE0": 0.082, "r²SCAN": 0.083, "PBEsol": 0.081}, "spin_in_its_sphere_in_HSE06": {"s": 0.014, "p": 0.049}, "isotropic_a_MHz": {"HSE06": -130, "DD-PBE0": -131, "r²SCAN": -134, "PBEsol": -130}, "core's_part_of_a_in_HSE06_MHz": 6.66, "axial_b_MHz": {"HSE06": -10.8, "DD-PBE0": -11.0, "r²SCAN": -11.1, "PBEsol": -10.2}, "principal_values_in_HSE06_MHz": [-152, -120, -119], "axis_of_b_in_HSE06": "-0.24 -0.40 0.88", "quadrupole_coupling_eQVzz/h_MHz": {"HSE06": 2.1, "DD-PBE0": 2.1, "r²SCAN": 2.0, "PBEsol": 1.97}, "η_in_HSE06": 0.22}, {"nucleus": "¹⁷O", "count": 1, "place_Å": "0.56 -1.31 2.12", "from_the_nearest_atom_with_the_most_spin_Å": 4.52, "neighbours": "4 Al at 1.82 to 2.00 Å", "spin_on_each_atom": {"HSE06": 0.029, "DD-PBE0": 0.029, "r²SCAN": 0.03, "PBEsol": 0.03}, "spin_in_its_sphere_in_HSE06": {"s": 0.005, "p": 0.018}, "isotropic_a_MHz": {"HSE06": -43.2, "DD-PBE0": -43.2, "r²SCAN": -46.0, "PBEsol": -42.5}, "core's_part_of_a_in_HSE06_MHz": 2.62, "axial_b_MHz": {"HSE06": -4.17, "DD-PBE0": -4.17, "r²SCAN": -4.36, "PBEsol": -4.3}, "principal_values_in_HSE06_MHz": [-51.6, -39.1, -39.0], "axis_of_b_in_HSE06": "0.27 -0.39 0.88", "quadrupole_coupling_eQVzz/h_MHz": {"HSE06": 2.1, "DD-PBE0": 2.1, "r²SCAN": 2.0, "PBEsol": 1.96}, "η_in_HSE06": 0.29}, {"nucleus": "²⁷Al", "count": 1, "place_Å": "1.45 0.05 1.21", "from_the_nearest_atom_with_the_most_spin_Å": 3.6, "neighbours": "1 H at 1.81 Å and 5 O at 1.85 to 2.04 Å", "spin_on_each_atom": {"HSE06": 0.013, "DD-PBE0": 0.013, "r²SCAN": 0.012, "PBEsol": 0.014}, "spin_in_its_sphere_in_HSE06": {"s": 0.005, "p": 0.005, "d": 0.003}, "isotropic_a_MHz": {"HSE06": 44.9, "DD-PBE0": 44.6, "r²SCAN": 43.8, "PBEsol": 46.1}, "axial_b_MHz": {"HSE06": 3.33, "DD-PBE0": 3.33, "r²SCAN": 3.32, "PBEsol": 3.39}, "principal_values_in_HSE06_MHz": [51.6, 41.6, 41.5], "axis_of_b_in_HSE06": "0.87 0.21 0.44", "quadrupole_coupling_eQVzz/h_MHz": {"HSE06": 4.23, "DD-PBE0": 4.26, "r²SCAN": 4.06, "PBEsol": 4.11}, "η_in_HSE06": 0.27}, {"nucleus": "¹⁷O", "count": 1, "place_Å": "-0.19 3.02 -0.18", "from_the_nearest_atom_with_the_most_spin_Å": 1.87, "neighbours": "4 Al at 1.85 to 1.96 Å", "spin_on_each_atom": {"HSE06": 0.03, "DD-PBE0": 0.029, "r²SCAN": 0.029, "PBEsol": 0.03}, "spin_in_its_sphere_in_HSE06": {"s": 0.004, "p": 0.015}, "isotropic_a_MHz": {"HSE06": -42.6, "DD-PBE0": -42.0, "r²SCAN": -43.6, "PBEsol": -46.7}, "core's_part_of_a_in_HSE06_MHz": 2.09, "axial_b_MHz": {"HSE06": -3.72, "DD-PBE0": -3.77, "r²SCAN": -3.78, "PBEsol": -3.51}, "principal_values_in_HSE06_MHz": [-50.0, -38.9, -38.8], "axis_of_b_in_HSE06": "0.02 0.99 0.15", "quadrupole_coupling_eQVzz/h_MHz": {"HSE06": 2.34, "DD-PBE0": 2.34, "r²SCAN": 2.23, "PBEsol": 2.2}, "η_in_HSE06": 0.5}], "agreement_between_methods": {"about": "Each is against HSE06. The overlap is 1 − Σ|s − s′|/Σ(|s| + |s′|) over all atoms, and is 1 where their spins are the same. The counts and the mean are over the shells above that have a principal value of 5 MHz or more in HSE06, and the mean is of the changes' sizes, in the principal value whose axis lies nearest to that of HSE06's largest.", "DD-PBE0": {"overlap_of_the_atoms'_spins": 0.99, "shells_with_the_same_sign_of_a": "8 of 8", "same_strongest_shell": true, "mean_change_in_the_largest_principal_value_percent": 1}, "r²SCAN": {"overlap_of_the_atoms'_spins": 0.99, "shells_with_the_same_sign_of_a": "8 of 8", "same_strongest_shell": true, "mean_change_in_the_largest_principal_value_percent": 3}, "PBEsol": {"overlap_of_the_atoms'_spins": 0.97, "shells_with_the_same_sign_of_a": "8 of 8", "same_strongest_shell": true, "mean_change_in_the_largest_principal_value_percent": 4}}, "host_crystal": {"space_group": "R-3c", "primitive_cell_Å": ["-4.7596 0.0000 0.0000", "2.3798 -4.1219 0.0000", "-2.3798 1.3740 4.3321"], "supercell_matrix": [[-2, -3, -1], [0, 2, -1], [3, 0, -1]], "nearest_image_Å": 12.7}, "run_times": ["a rough start in PBEsol or PBEsol+U, an HSE06 relaxation, and the couplings in HSE06 and then in the three other methods, in VASP (190 atoms): 3,496 s on 16 vCPUs (AMD EPYC)."]}